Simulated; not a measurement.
{"formula": "Sc2Ni6B", "space_group": "R-3m", "property": "optical response and colour of a metal", "method": {"name": "r²SCAN", "program": "dft", "known_error": "In our tests on 21 metals, its reflectance near 633 nm missed the measured one by 4 percentage points in the median, but by 19 to 28 in copper, TiN and AuAl₂, and in an earlier test by 38 in VN."}, "notes": ["The spectrum is that of independent particles, without local fields or spin–orbit coupling. The free electrons' damping isn't calculated, but taken as 0.1 eV. The transitions between bands are smeared by 0.1 eV, and their lifetimes, which would smooth peaks and dips, are left out.", "A reflectance is a flat surface's at normal incidence, and the colour is that of its mirror reflection in daylight. They and ε are means over polarisations. The film is free-standing and has that mean ε, and the sunlight is AM1.5G. The sphere is far smaller than the wavelength, and a value for a range is a mean over photon energy.", "The lowest plasmon is taken as the first energy at which ε₁ rises through zero with an ε₂ under 2, or under 5 if that zero is sharp. The strongest peak of energy loss can lie far higher. Over 8 eV ε₁ often grazes zero, so the plasmon can be many eV wide, and another zero could have counted. Its energy hasn't been tested against measurement."], "values": {"unscreened_plasma_energy_of_free_electrons_eV": 2.87, "least_unscreened_plasma_energy_over_polarisations_eV": 2.46, "polarisation_of_plasmon_and_onset": "along c", "lowest_plasmon_eV": 11.29, "interband_onset_eV": null, "reflectance_percent": {"450 nm": 51, "550 nm": 57, "633 nm": 61, "650 nm": 62}, "permittivity_at_633_nm": {"ε1": -4.7, "ε2": 25}, "interband_ε2": {"0.5 eV": 58, "0.75 eV": 25, "1 eV": 31, "1.25 eV": 32, "1.5 eV": 32, "2 eV": 24, "3 eV": 15, "5 eV": 8.6}, "plasmonic_quality_−ε1/ε2_at_633_nm": 0.19, "colour_CIELAB": {"L*": 80, "a*": 1, "b*": 6, "C*": 6}, "sunlight_absorbed_by_an_opaque_piece_percent": 42, "daylight_through_a_10_nm_film_percent": 21, "width_of_hyperbolic_range_eV": 0.0, "absorption_of_a_small_sphere_in_water_um2_per_um3": {"400 to 700 nm": 14, "700 to 1350 nm": 3.7}, "mean_interband_ε2_from_800_to_2500_nm": 32}, "structure": {"cell": {"a": 5.232, "c": 13.399}, "sites": [["Sc", "6c", 0, 0, 0.2545], ["Ni", "18h", 0.1616, 0.8384, 0.5768], ["B", "3a", 0, 0, 0]], "relaxed_in": "r²SCAN", "starting_structure": "a guess, made by putting other elements into a known structure and scaling its cell"}, "ground_state": {"method": "r²SCAN", "program": "dft", "energy_above_hull_meV_per_atom": 0, "magnetic_order": "none"}, "notes_on_the_results": {"notes": ["The free electrons' plasma energy is 2.87 eV (2.5 across c and 3.5 along c). The plasmon is given for light polarised along c, where the crystal conducts best. That polarisation's ε₁ first rises through zero at 0.96 eV, but with an ε₂ of 22 that is too damped to count as a plasmon. The lowest zero that is sharp, or has little loss, is the plasmon at 11.29 eV.", "Up to 8 eV, the mean ε₂ of the transitions between bands has a local peak of 36 at 1.7 eV. For light polarised along c, the ε₂ of the transitions between bands is already over 1 at 0.3 eV, the lowest energy that is looked at, so no onset is given. A clear window, in which it stays under 1 just above the plasmon, is looked for only where the plasmon lies under 5 eV.", "At 633 nm, depending on the polarisation, it reflects 60% across c and 62% along c, a contrast of 2 points.", "The absorption of a small sphere of it in water has no strong, clear peak between 0.5 and 5 eV, but rises to 62 μm² per μm³ by 5 eV. The sphere's plasmon needs ε₁ near −3.5 and a small ε₂.", "From 0.51 eV to 0.96 eV, ε₁ is negative for one polarisation and positive for another, and that is the widest of several such stretches. But to count as hyperbolic it has to be larger in size than ε₂ in both, and no such range is 0.05 eV wide. Within that stretch it comes nearest at 0.82 eV, where ε is 23 + 29i across c and −18 + 22i along c."]}, "run_times": {"this_property": ["r²SCAN single point with independent-particle optics (9 atoms, 9×9×9 k-mesh, 143 bands, k·p interpolation between the k-points): 78 s on 4 vCPUs (AMD EPYC)."]}}